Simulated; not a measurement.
{"formula": "Zn3As2", "space_group": "P4_2/nmc", "property": "a calculation that gave no result", "of": "relaxed structure and ground state", "method": {"name": "r²SCAN", "program": "ABINIT 10.8.3", "in_general": "The crystal is relaxed with density functional theory in ABINIT, a plane-wave PAW code, using r²SCAN, a meta-GGA functional, with spin. DFT starts from a learned potential's guess (PET-MAD or PET-OMat) where that lies near the starting structure, and from the starting structure too where the guess goes far. A few collinear magnetic orders are tried wherever a moment survives, and the relaxation keeps the starting symmetry unless such an order lowers it. All this is at 0 K, for perfectly ordered crystals, without zero-point energy, spin–orbit coupling, a Hubbard U or long-range dispersion forces. ABINIT's PAW files are the JTH set, which was made with PBE."}, "notes": ["Its times may leave out other runs that it had begun."], "structure": {"relaxed_in": null, "starting_structure": "a calculated one from the Materials Project", "before_relaxation": {"space_group": "P4_2/nmc", "origin_choice": 2, "cell": {"a": 8.327, "c": 11.736}, "sites": [["Zn", "8g", 0.25, 0.0304, 0.1362], ["Zn", "8g", 0.25, 0.5032, 0.3962], ["Zn", "8g", 0.25, 0.528, 0.8601], ["As", "4c", 0.75, 0.25, 0.0033], ["As", "4d", 0.25, 0.25, 0.4963], ["As", "8f", 0.0023, 0.9977, 0.25]]}}, "notes_on_the_results": {"notes": ["Our own script stopped ABINIT's run of band energies, because its log had been silent for 30 minutes. But ABINIT logs only the first k-point of such a run, so it was probably still working. That is listed as an error, though the stop was ours."]}, "run_times": {"this_calculation": ["The learned potential PET-MAD, first guess at the structure, which DFT may not use (40 atoms): 9 s on 4 vCPUs (AMD EPYC).", "ABINIT, r²SCAN single point, 3 runs (40 atoms): from 33 min (8 k-points, spin-polarised, light settings) to 46 min (32 k-points) on 16 vCPUs (AMD EPYC), summing to 2.0 h.", "The learned potential PET-OMat, finite-difference Hessian to precondition DFT's relaxation (40 atoms): 12 s on 4 vCPUs (AMD EPYC).", "ABINIT, r²SCAN relaxation (40 atoms, 18 k-points, 3 steps): 72 min on 16 vCPUs (AMD EPYC).", "ABINIT, r²SCAN single point with band energies, unfinished (40 atoms, 36 k-points): 86 min on 16 vCPUs (Intel Xeon).", "Together these used 74 vCPU-hours."]}}